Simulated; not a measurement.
{"formula": "C24H26Cd2N4O10", "space_group": "P-1", "property": "effective masses", "method": {"name": "r²SCAN+rVV10 without spin–orbit coupling or phonons, as the bare bands' conductivity masses, averaged over each edge's carriers at 300 K", "program": "The DFT code and BoltzTraP2 26.3.1"}, "notes": ["A carrier's mass is the harmonic mean over directions.", "The distance to the next band is the least at one k-point, among the states within 0.1 eV of the edge.", "A density-of-states mass gives the effective density of states at 300 K, and can lie under the conductivity mass where a band isn't parabolic.", "Values are capped at 50 mₑ. A heavier mass is only rough, and the interpolation's noise can make it far too light.", "Coordinates of k are in the reciprocal axes of the conventional cell.", "The remaining notes are on the crystal's structure and ground state.", "The gap in r²SCAN+rVV10 is typically 20 to 30% too narrow, by our tests."], "caution": "Some of these results are doubtful; see the notes after them.", "values": {"electron_mass_mₑ": 7.9, "electron_masses_by_direction_mₑ": {"at 4° from b": 3.4, "at 19° from a": 19, "at 18° from the normal to the ab plane": 31}, "electron_mass_within_layers_mₑ": 6.0, "electron_density_of_states_mass_mₑ": 9.4, "effective_density_of_conduction_states_at_300_K_per_cm3": 7.2e+20, "conduction_bottom_at": "near k = (−0.17, 0.5, 0.12)", "distance_to_the_next_conduction_band_eV": 0.06, "hole_mass_mₑ": "over 50", "hole_masses_by_direction_mₑ": {"along [01−1]": 22, "at 5° from [011]": "over 50", "at 5° from the normal to the bc plane": "over 50"}, "hole_mass_within_layers_mₑ": 38, "hole_density_of_states_mass_mₑ": 16, "effective_density_of_valence_states_at_300_K_per_cm3": 1.6e+21, "valence_top_at": "zone-boundary point k = (0.5, 0.5, 0.5)", "distance_to_the_next_valence_band_eV": 0.06}, "structure": {"cell": {"a": 7.979, "b": 9.262, "c": 9.479, "alpha": 62.88, "beta": 92.73, "gamma": 85.02}, "sites": [["N", "2i", 0.0522, 0.285, 0.2156], ["N", "2i", 0.1795, 0.6862, 0.6749], ["H", "2i", 0.0466, 0.6043, 0.1006], ["H", "2i", 0.0161, 0.2471, 0.6651], ["H", "2i", 0.0755, 0.5474, 0.3061], ["H", "2i", 0.1276, 0.3699, 0.7981], ["H", "2i", 0.1611, 0.9771, 0.221], ["H", "2i", 0.1612, 0.3162, 0.1595], ["H", "2i", 0.1883, 0.881, 0.0152], ["H", "2i", 0.3734, 0.9571, 0.5438], ["H", "2i", 0.3451, 0.1137, 0.8924], ["H", "2i", 0.3761, 0.0361, 0.1007], ["H", "2i", 0.3944, 0.3936, 0.9809], ["H", "2i", 0.3923, 0.4544, 0.1104], ["H", "2i", 0.3563, 0.8291, 0.9248], ["Cd", "2i", 0.3761, 0.5852, 0.5731], ["C", "2i", 0.0128, 0.4478, 0.7883], ["C", "2i", 0.0126, 0.8612, 0.7303], ["C", "2i", 0.0437, 0.9943, 0.2669], ["C", "2i", 0.0503, 0.6144, 0.7492], ["C", "2i", 0.0552, 0.1312, 0.6681], ["C", "2i", 0.1603, 0.8426, 0.6617], ["C", "2i", 0.2051, 0.1144, 0.6016], ["C", "2i", 0.2587, 0.9698, 0.596], ["C", "2i", 0.3085, 0.2538, 0.5394], ["C", "2i", 0.3257, 0.8572, 0.0213], ["C", "2i", 0.387, 0.7126, 0.1804], ["C", "2i", 0.4046, 0.0095, 1.0024], ["O", "2i", 0.2667, 0.3716, 0.5691], ["O", "2i", 0.327, 0.404, 0.0599], ["O", "2i", 0.3368, 0.716, 0.302], ["O", "2i", 0.4309, 0.2451, 0.4628], ["O", "2i", 0.4888, 0.5967, 0.1829]], "relaxed_in": "r²SCAN+rVV10", "starting_structure": "a measured one from the Crystallography Open Database"}, "ground_state": {"method": "r²SCAN+rVV10", "program": "dft", "energy_above_hull_meV_per_atom": 116, "magnetic_order": "none"}, "notes_on_the_results": {"notes": ["Holes, whose edge lies at the zone-boundary point k = (0.5, 0.5, 0.5): 22.4 mₑ along [01−1], 130 at 5° from [011] and 170 at 5° from the normal to the bc plane, with a harmonic mean of 51. Within the layers the mass runs from 22.4 mₑ along [01−1] to 130 along [011], with a harmonic mean of 38.1, or 31.0 with the heavier counted as 50. Their density-of-states mass, with all bands and valleys, is 15.9 mₑ. At the edge's own wavevector, the next band lies 0.12 eV lower. Among the states within 0.1 eV of the edge, that vertical distance falls to about 0.06 eV.", "HSE06 puts the valence top at zone-boundary point k = (0.5, 0, 0), so the holes' masses may differ from these."], "on_the_method": {"known_error": "We have no test on bands as narrow as its electrons' and holes', whose masses depend strongly on the functional, and whose real carriers often hop as small polarons."}}, "run_times": {"this_property": ["r²SCAN+rVV10 single point with band energies, 6 runs (66 atoms, 18 k-points): from 9 s (bands at 2 k-points) to 57 s (bands at 301 k-points) on 16 vCPUs (AMD EPYC), summing to 3.4 min.", "BoltzTraP2, band interpolation and Boltzmann transport (66 atoms, 7 bands, 336 irreducible k-points): 6 s on 4 vCPUs (AMD EPYC).", "Together these used 55 vCPU-minutes."]}}